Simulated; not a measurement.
{"formula": "ZrW2O8", "space_group": "P2_13", "property": "relaxed structure and ground state", "method": {"name": "vdW-DF3-opt2", "program": "VASP 6.6.1", "in_general": "The crystal is relaxed with density functional theory in VASP, a plane-wave PAW code, using vdW-DF3-opt2, a nonlocal van der Waals functional, with spin. DFT starts from a learned potential's guess (PET-MAD or PET-OMat) where that lies near the starting structure, and from the starting structure too where the guess goes far. A few collinear magnetic orders are tried wherever a moment survives, and the relaxation keeps the starting symmetry unless such an order lowers it. All this is at 0 K, for perfectly ordered crystals, without zero-point energy, spin–orbit coupling or a Hubbard U. VASP gives the energies, forces and stresses, and our own optimiser moves the atoms and the cell, with the stress corrected for the finite cutoff."}, "values": {"volume_Å3_per_atom": 17.88, "density_g_per_cm3": 4.95, "formation_energy_eV_per_atom": -2.602, "band_gap_eV": 3.64, "least_direct_gap_eV": 3.71, "magnetic_order": "none"}, "structure": {"cell": {"a": 9.232}, "sites": [["Zr", "4a", 0.2516, 0.2516, 0.2516], ["W", "4a", 0.5918, 0.5918, 0.5918], ["W", "4a", 0.8497, 0.8497, 0.8497], ["O", "4a", 0.4837, 0.4837, 0.4837], ["O", "4a", 0.7404, 0.7404, 0.7404], ["O", "12b", 0.0366, 0.8059, 0.817], ["O", "12b", 0.0443, 0.3031, 0.1887]], "relaxed_in": "vdW-DF3-opt2", "starting_structure": "a measured one from the Crystallography Open Database", "before_relaxation": {"space_group": "P2_13", "cell": {"a": 9.155}, "sites": [["Zr", "4a", 0.2515, 0.2515, 0.2515], ["W", "4a", 0.5913, 0.5913, 0.5913], ["W", "4a", 0.8509, 0.8509, 0.8509], ["O", "4a", 0.4833, 0.4833, 0.4833], ["O", "4a", 0.7414, 0.7414, 0.7414], ["O", "12b", 0.0381, 0.8058, 0.82], ["O", "12b", 0.0427, 0.3026, 0.1883]]}}, "measured": ["Measured at an unlisted temperature: a = 9.155 Å (Acta Crystallographica C 51, 2210, 1995; COD 1000396). The relaxed volume is 2.5% larger. In the measured cell, the relaxed fractional coordinates put every atom within 0.04 Å of its measured place."], "notes_on_the_results": {"notes": ["Relaxed ZrW₂O₈: space group P2_13, 44 atoms in the primitive cell, 17.88 Å³ per atom, 4.95 g/cm³", "Neighbours: Zr has 6 O (3 at 2.06 and 3 at 2.11 Å) [ZrO₆ octahedron]. W1 has 5 O (1 at 1.73, 3 at 1.82 and 1 at 2.38 Å). W2 has 4 O (1 at 1.75 and 3 at 1.80 Å) [WO₄ tetrahedron]. O1 has 1 W at 1.73 Å. O2 has 2 W at 1.75 and 2.38 Å (180° apart). O3 and O4 have 1 W at 1.80 to 1.82 Å and 1 Zr at 2.06 to 2.11 Å (W–O–Zr 155 to 173°). The shortest Zr–W distance is 3.78 Å.", "Formation energy: −2.602 eV per atom, from hcp Zr (space group P6_3/mmc), bcc W (space group Im-3m) and O₂ molecules.", "Magnetism: no moments survive from a start with parallel spins.", "Band gap (vdW-DF3-opt2): 3.64 eV, indirect, from R to a point near k = (0.43, 0, 0). The least direct gap is 3.71 eV, at a point near k = (0.43, 0, 0). Here k is in the reciprocal axes of the conventional cell."]}, "run_times": {"this_calculation": ["The learned potential PET-MAD, first guess at the structure, which DFT may not use (44 atoms): 13 s on 4 vCPUs (Intel Xeon).", "VASP, vdW-DF3-opt2 single point, 2 runs (44 atoms): 5.2 min (32 k-points) and 6.1 min (2×2×2 k-mesh, spin-polarised, light settings) on 32 vCPUs (AMD EPYC).", "The learned potential PET-OMat, finite-difference Hessian to precondition DFT's relaxation (44 atoms): 13 s on 4 vCPUs (AMD EPYC).", "VASP, vdW-DF3-opt2 relaxation (44 atoms, 2×2×2 k-mesh, 5 steps): 15 min on 32 vCPUs (AMD EPYC).", "VASP, vdW-DF3-opt2 single point with band energies (44 atoms, 3×3×3 k-mesh, bands at 88 k-points): 20 min on 32 vCPUs (AMD EPYC).", "Together these used 25 vCPU-hours."]}}